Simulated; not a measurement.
{"formula": "La3ZrIn12", "space_group": "P4/mmm", "property": "Bader charges", "method": {"name": "r²SCAN, with Bader's analysis of the density", "program": "our DFT code", "known_error": "In our tests on over 100 crystals, our DFT code's and VASP's mean charges of an element differed by 0.01 e in the median, and by about 0.3 e at most, in perchlorates, where our DFT code's match a calculation with all the electrons."}, "notes": ["Sites are numbered by element in the order of the structure's list, and are given only where an element's atoms differ by 0.05 e or more.", "A Bader charge is not an oxidation state: in a salt it's usually smaller, and in an alloy it also counts how the atoms share the space.", "Our own script averages the atoms' charges, and gives any maximum of the density on a bond between two like atoms of a non-metal or metalloid to those atoms.", "Electrons between the atoms, as in an electride, count as an atom's unless the density has a maximum there."], "values": {"mean_charges_e": {"La": 1.22, "Zr": 1.13, "In": -0.4}, "charges_of_unlike_sites_e": {"In1": -0.41, "In2": -0.34, "In3": -0.41, "In4": -0.39, "In5": -0.42}, "mean_basin_volumes_Å3": {"La": 23.5, "Zr": 18.9, "In": 27.0}}, "structure": {"cell": {"a": 4.696, "c": 18.772}, "sites": [["La", "1a", 0, 0, 0], ["La", "2g", 0, 0, 0.2599], ["Zr", "1b", 0, 0, 0.5], ["In", "1c", 0.5, 0.5, 0], ["In", "1d", 0.5, 0.5, 0.5], ["In", "2h", 0.5, 0.5, 0.254], ["In", "4i", 0, 0.5, 0.1292], ["In", "4i", 0, 0.5, 0.3861]], "relaxed_in": "r²SCAN", "starting_structure": "a calculated one from the Alexandria database"}, "ground_state": {"method": "r²SCAN", "program": "our DFT code", "energy_above_hull_meV_per_atom": 17, "magnetic_order": "none"}, "run_times": {"this_property": ["Our DFT code, r²SCAN single point with Bader charges (16 atoms, 512 k-points): 24 s on 16 vCPUs (AMD EPYC)."]}}